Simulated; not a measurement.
{"formula": "Cs2LiCr(CN)6", "space_group": "Fm-3m", "property": "magnetocrystalline anisotropy and orbital moments", "method": {"name": "r²SCAN with spin–orbit coupling, in the projected form, by second variation", "program": "dft", "known_error": "On insulators with first-row d³ or high-spin d⁵ ions in our tests, it missed the measured anisotropy by up to 0.35 meV per magnetic atom. On eight of those in the DFT code, second variation missed by up to 0.13 meV, which was half of that crystal's measured value, and gave the wrong sign for one with a tiny anisotropy. r²SCAN has no unique form for spins that can tilt. On 60 random magnets with small cells, in the DFT code but with older PAW data and coarser k-meshes, the spin–orbit part in its multicollinear form, which we trust less, differed from the projected form's by a median of 21%, and had the other sign for 6. In the projected form, second variation came within 10% of self-consistent runs for 56 of the 58 of those that had both."}, "notes": ["The anisotropy is for 0 K, and includes the dipolar energy. We haven't tested the orbital moments against measurements.", "The remaining notes are on the crystal's structure and ground state.", "r²SCAN can choose the wrong magnetic order, or give one to a crystal that really has none."], "caution": "Some of these results are doubtful; see the notes after them.", "structure": {"cell": {"a": 10.765}, "sites": [["Cs", "8c", 0.25, 0.25, 0.25], ["Li", "4a", 0, 0, 0], ["Cr", "4b", 0.5, 0.5, 0.5], ["C", "24e", 0.3106, 0, 0], ["N", "24e", 0.2026, 0, 0]], "relaxed_in": "r²SCAN", "starting_structure": "a calculated one from the Materials Project"}, "values": {"anisotropy_constant_MJ_per_m3": -0.0026, "anisotropy_energy_meV_per_magnetic_atom": -0.005, "easy_plane_at_right_angles_to": "c", "direction_is_clear_of_the_known_error": false, "orbital_moments_μB": {"spins along c": {"Cr": -0.013}, "spins along a": {"Cr": -0.013}}}, "ground_state": {"method": "r²SCAN", "program": "dft", "energy_above_hull_meV_per_atom": 163, "magnetic_order": "antiferromagnetic"}, "notes_on_the_results": {"notes": ["In the calculated order, spins are opposed in 2/3 of the Cr–Cr pairs at 7.61 Å and in none at 10.77 Å. The real crystal's pattern can be another.", "Spin–orbit coupling is added to the collinear state by second variation. In r²SCAN the spin moments within atomic spheres are Cr ±2.23, N ±0.04 μB. Without spin–orbit coupling, and on a rough k-mesh, the gap is about 2.9 eV.", "The spins come out lying in the plane at right angles to c. Along c they cost 0.0050 meV per magnetic atom more, so K = −0.0026 MJ/m³. K is less than semilocal functionals usually miss by in an insulator, so which direction is easier isn't settled. The order has less symmetry than the crystal, and this is for the domain whose spins are reversed by the shortest step along [011] and kept by that along [110].", "In meV per magnetic atom, the energy along a less that along c is made of +0.0003 from spin–orbit coupling in second variation and −0.0053 from the dipolar fields between the atoms (without a sample's shape). Half the change in each element's spin–orbit energy is Cs +0.0000, Li +0.0000, Cr +0.0003, C +0.0000, N +0.0000. That splits what two elements cause together equally between them, and would add up to the first part if second order were exact.", "Orbital moments are means over a site's atoms, projected on orthogonalised (Löwdin) atomic orbitals, in second variation, and positive where parallel to the atom's spin.", "The dipolar part is summed over the spin density of the run without spin–orbit coupling. It leaves out each atom's field on itself, taking an atom to be all the points that lie nearest to it.", "In its projected form, r²SCAN sees the spin density only along the direction that is being tested, so a tilt of the spins away from that direction has no exchange field.", "The finest k-mesh has 216 points, with a smearing of 0.05 eV. The directions are compared by their free energies at that smearing. The PAW data and the cutoff, of 561 eV, are the defaults of the DFT code.", "The remaining notes are on the crystal's structure and ground state.", "Without a U, the gap in r²SCAN of a compound with moments on an open d shell can be several times too narrow."]}, "run_times": {"this_property": ["r²SCAN single point (32 atoms, 3×3×3 k-mesh, spin-polarised): 14 s on 8 vCPUs (Intel Xeon).", "NumPy and SciPy, dipolar sum over the spin density: 20 s on 8 vCPUs (Intel Xeon).", "r²SCAN single point with force-theorem magnetic anisotropy, continued from the converged state (32 atoms, 3×3×3 k-mesh, 6×6×6 k-mesh for the non-self-consistent bands, spin-polarised): 2.2 min on 8 vCPUs (Intel Xeon).", "Together these used 22 vCPU-minutes."]}}